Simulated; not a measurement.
{"formula": "C15H14O7", "space_group": "P2_1", "property": "orbital make-up of the electronic states", "method": {"name": "r²SCAN+rVV10, with Löwdin's projections of the states", "program": "our DFT code", "known_error": "In our tests on 61 crystals, our DFT code and VASP agreed within 0.05 eV on a centre and 1 point on a share nine times in ten, but another choice of orbitals often changes a share by 10 to 60% of itself, and typically moves a centre by 0.1 eV, or by 0.3 for an early metal's d and 0.7 for a metal's p."}, "notes": ["Our DFT code projects the states on free atoms' orbitals, made orthogonal by Löwdin's method, and our own script averages over energy, so counts and shares are approximate.", "A shell's centre is the mean energy of the middle 80% of its filled states, over all its element's atoms, and its marks are the means around their 10% and 90% points. Its count includes its share of the bonds, so a formally empty shell has one too.", "What a shell has below the lowest energy that is counted, as in the 2s bands of N, O and F, is left out, so its count can be short.", "Energies are from the valence-band top, and states are counted down to −12 eV. A shell may have gaps between its marks, so its centre is a mean and needn't be a level. Weight in a distant band can pull a mark far out, and the centre too.", "The shares of the highest filled and the lowest empty state are means over any states that are degenerate with them. Those within 0.3 eV can differ, since a flatter band nearby can outweigh that state.", "The rest of the states lies in shells that aren't named, such as most elements' outer s, or in no orbital, as between the atoms.", "The remaining notes are on the crystal's structure and ground state.", "In a crystal of molecules, the gap in r²SCAN+rVV10 was typically 35 to 45% narrower than by G₀W₀ in our tests."], "structure": {"cell": {"a": 9.043, "b": 6.422, "c": 11.394, "beta": 95.44}, "sites": [["C", "2a", 0.0008, -0.019, 0.0992], ["C", "2a", 0.0488, 0.2996, 0.5383], ["C", "2a", 0.0744, 0.3047, 0.1819], ["C", "2a", 0.1675, 0.7255, 0.3707], ["C", "2a", 0.2048, 0.4383, 0.2098], ["C", "2a", 0.2393, 0.5974, 0.2857], ["C", "2a", 0.3033, 0.1637, 0.7822], ["C", "2a", 0.3423, 0.9777, 0.7121], ["C", "2a", 0.3504, 0.9068, 0.9191], ["C", "2a", 0.3581, 0.4275, 0.1678], ["C", "2a", 0.3788, 0.8067, 0.8047], ["C", "2a", 0.3988, 0.607, 0.2603], ["C", "2a", 0.4583, 0.246, 0.2121], ["C", "2a", 0.4642, 0.27, 0.347], ["C", "2a", 0.4868, 0, 0.6503], ["H", "2a", -0.0222, 0.314, 0.4561], ["H", "2a", 0.0436, 0.4259, 0.8209], ["H", "2a", 0.0759, 0.4532, 0.5746], ["H", "2a", 0.0546, 0.8559, 0.0553], ["H", "2a", 0.0901, 0.5487, 0.9585], ["H", "2a", 0.1497, 0.2144, 0.5251], ["H", "2a", 0.2487, 0.94, 0.6482], ["H", "2a", 0.3079, 0.6699, 0.7928], ["H", "2a", 0.3578, 0.2415, 0.3817], ["H", "2a", 0.3627, 0.4663, 0.075], ["H", "2a", 0.4249, 0.0955, 0.1746], ["H", "2a", 0.4353, 0.7563, 0.228], ["H", "2a", 0.4521, 0.6692, 0.6071], ["H", "2a", 0.4702, 0.0741, 0.5643], ["O", "2a", 0.0243, 0.6804, 0.3769], ["O", "2a", 0.0518, 0.8403, 0.796], ["O", "2a", 0.1157, 0.1327, 0.1272], ["O", "2a", 0.2351, 0.86, 0.4289], ["O", "2a", 0.2737, 0.3374, 0.7494], ["O", "2a", 0.3099, 0.1146, 0.9006], ["O", "2a", 0.3573, 0.835, 0.0163]], "relaxed_in": "r²SCAN+rVV10", "starting_structure": "a measured one from the Crystallography Open Database"}, "values": {"filled_shells": {"C 2p": {"electrons_per_atom": 2.6, "centre_eV": -4.25, "lower_mark_eV": -8.6, "upper_mark_eV": -1.0}, "H 1s": {"electrons_per_atom": 0.7, "centre_eV": -4.59, "lower_mark_eV": -9.3, "upper_mark_eV": -1.5}, "O 2p": {"electrons_per_atom": 4.4, "centre_eV": -3.25, "lower_mark_eV": -7.2, "upper_mark_eV": -0.3}}, "shares_within_0.3_eV_of_the_valence_band_top_percent": {"O 2p": 57, "C 2p": 37, "H 1s": 3, "the rest": 2}, "shares_within_0.3_eV_of_the_conduction_band_bottom_percent": {"C 2p": 65, "O 2p": 29, "H 1s": 2, "the rest": 3}, "shares_of_the_highest_filled_state_percent": {"O 2p": 66, "C 2p": 28, "H 1s": 3, "the rest": 3}, "shares_of_the_lowest_empty_state_percent": {"C 2p": 65, "O 2p": 29, "H 1s": 2, "the rest": 3}}, "ground_state": {"method": "r²SCAN+rVV10", "program": "our DFT code", "energy_above_hull_meV_per_atom": 265, "magnetic_order": "none"}, "notes_on_the_results": {"notes": ["The remaining notes are on the crystal's structure and ground state.", "Its volume ends 5% smaller than in the measured structure from which it began. The calculation leaves out thermal and zero-point expansion."]}, "run_times": {"this_property": ["Our DFT code, r²SCAN+rVV10 single point with density of states (72 atoms, 36 k-points, 270-point k-mesh for the density of states): 4.2 min on 16 vCPUs (AMD EPYC)."]}}